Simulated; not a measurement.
{"formula": "RaAuO2", "space_group": "C2/m", "property": "band gap", "method": {"name": "HSE06, without phonons or spin–orbit coupling, but for the values that name the coupling", "program": "dft", "known_error": "In our one test on a compound with trivalent Cu, Ag or Au, the mixed-valent AgO, HSE06's gap was a few tenths of an eV narrower than the measured one, though it often overstates other metals' gaps between d levels."}, "notes": ["The change that spin–orbit coupling makes to the gap is from HSE06 made self-consistent with it.", "Coordinates of k are in the reciprocal axes of the conventional cell.", "The remaining notes are on the crystal's structure and ground state.", "Nearly all the compounds of Ra from which the hull is built are copies of like elements' compounds, so a missing competing phase is likelier than usual."], "structure": {"cell": {"a": 7.457, "b": 10.336, "c": 3.995, "beta": 90.29}, "sites": [["Ra", "4e", 0.25, 0.25, 0], ["Au", "2c", 0, 0, 0.5], ["Au", "2d", 0, 0.5, 0.5], ["O", "4h", 0, 0.195, 0.5], ["O", "4i", 0.2523, 0, 0.706]], "relaxed_in": "r²SCAN", "starting_structure": "a guess, made by putting other elements into another crystal's structure, with its cell estimated from like compounds, by learned potentials and a fit to DFT's volumes"}, "values": {"band_gap_eV": 2.43, "gap_type": "indirect", "valence_top_at": "zone-boundary point k = (0, 0, 0.5)", "conduction_bottom_at": "Γ", "least_direct_gap_eV": 2.82, "least_direct_gap_at": "zone-boundary point k = (0, 1, 0)", "band_gap_with_spin_orbit_eV": 2.44, "least_direct_gap_with_spin_orbit_eV": 2.8}, "ground_state": {"method": "r²SCAN", "program": "dft", "energy_above_hull_meV_per_atom": 35, "band_gap_eV": 1.26, "band_gap_with_spin_orbit_eV": 1.29, "magnetic_order": "none"}, "notes_on_the_results": {"notes": ["In hindsight, the test on AgO probably shows no error of HSE06's."]}, "run_times": {"this_property": ["HSE06 single point with band energies, 2 runs (8 atoms): 10 s (30 k-points, bands at 1 k-point) and 34 s (128 k-points, bands at 2 k-points) on 16 vCPUs (Intel Xeon).", "HSE06+SOC single point with band energies (8 atoms, 30 k-points, bands at 1 k-point): 3.7 min on 32 vCPUs (Intel Xeon).", "Together these used 2.2 vCPU-hours."]}}